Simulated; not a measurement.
{"formula": "Cu2MgSnTe4", "space_group": "Pmn2_1", "property": "orbital make-up of the electronic states", "method": {"name": "r²SCAN+rVV10, with Löwdin's projections of the states", "program": "our DFT code", "known_error": "In our tests on 61 crystals, our DFT code and VASP agreed within 0.05 eV on a centre and 1 point on a share nine times in ten, but another choice of orbitals often changes a share by 10 to 60% of itself, and typically moves a centre by 0.1 eV, or by 0.3 for an early metal's d and 0.7 for a metal's p."}, "notes": ["Our DFT code projects the states on free atoms' orbitals, made orthogonal by Löwdin's method, and our own script averages over energy, so counts and shares are approximate.", "A shell's centre is the mean energy of the middle 80% of its filled states, over all its element's atoms, and its marks are the means around their 10% and 90% points. Its count includes its share of the bonds, so a formally empty shell has one too.", "Energies are from the valence-band top, and states are counted down to −12 eV, or −17 for Sn 5s, Sn 5p, Te 5s and Te 5p. A shell may have gaps between its marks, so its centre is a mean and needn't be a level. Weight in a distant band can pull a mark far out, and the centre too.", "The shares of the highest filled and the lowest empty state are means over any states that are degenerate with them. Those within 0.3 eV can differ, since a flatter band nearby can outweigh that state.", "The rest of the states lies in shells that aren't named, such as most elements' outer s, or in no orbital, as between the atoms. Most metals' empty p shells aren't projected on, so their neighbours' counts and shares take in part of that weight.", "These states are calculated without spin–orbit coupling, which would split Sn 5p and Te 5p.", "The remaining notes are on the crystal's structure and ground state.", "r²SCAN+rVV10 puts Cu's and Ag's filled d levels too high, so such a compound's gap is typically 0.6 to 1.1 eV too narrow, and can close.", "With spin–orbit coupling a gap in r²SCAN+rVV10 is usually too narrow, so it needn't be nearer the real one than the gap without."], "values": {"filled_shells": {"Cu 3d": {"electrons_per_atom": 9.8, "centre_eV": -2.25, "lower_mark_eV": -3.5, "upper_mark_eV": -1.1}, "Sn 5s": {"electrons_per_atom": 1.4, "centre_eV": -8.4, "lower_mark_eV": -12.4, "upper_mark_eV": -5.2}, "Sn 5p": {"electrons_per_atom": 2.2, "centre_eV": null, "lower_mark_eV": null, "upper_mark_eV": -1.6}, "Te 5s": {"electrons_per_atom": 1.8, "centre_eV": -11.68, "lower_mark_eV": -12.4, "upper_mark_eV": -8.2}, "Te 5p": {"electrons_per_atom": 4.7, "centre_eV": -3.14, "lower_mark_eV": -5.2, "upper_mark_eV": -0.9}}, "shares_within_0.3_eV_of_the_valence_band_top_percent": {"Te 5p": 63, "Cu 3d": 32, "Sn 5p": 1, "Te 5s": 1, "the rest": 3}, "shares_within_0.3_eV_of_the_conduction_band_bottom_percent": {"Te 5p": 56, "Sn 5s": 24, "Cu 3d": 7, "Te 5s": 3, "Sn 5p": 2, "the rest": 9}, "shares_of_the_highest_filled_state_percent": {"Te 5p": 68, "Cu 3d": 30, "the rest": 2}, "shares_of_the_lowest_empty_state_percent": {"Te 5p": 53, "Sn 5s": 26, "Cu 3d": 6, "Te 5s": 3, "Sn 5p": 1, "the rest": 10}}, "structure": {"cell": {"a": 8.724, "b": 7.537, "c": 7.184}, "sites": [["Cu", "4b", 0.2505, 0.1677, 0], ["Mg", "2a", 0, 0.662, 0.0028], ["Sn", "2a", 0, 0.3326, 0.502], ["Te", "2a", 0, 0.3082, 0.1133], ["Te", "2a", 0, 0.6863, 0.6146], ["Te", "4b", 0.2495, 0.8534, 0.1428]], "relaxed_in": "r²SCAN+rVV10", "starting_structure": "a calculated one from the Open Quantum Materials Database"}, "ground_state": {"method": "r²SCAN+rVV10", "program": "our DFT code", "energy_above_hull_meV_per_atom": 35, "magnetic_order": "none"}, "notes_on_the_results": {"notes": ["Part of Sn 5p lies far down, among the s bands, which pull its lower mark down to −11.6 eV, and can pull its centre too, which comes out at −4.75 eV, so neither is given as a value."]}, "run_times": {"this_property": ["Our DFT code, r²SCAN+rVV10 single point with density of states (16 atoms, 4×4×4 k-mesh, 448-point k-mesh for the density of states): 99 s on 16 vCPUs (AMD EPYC)."]}}